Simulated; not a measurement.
{"material": "amorphous Si₀.₉Mg₀.₁O₁.₉ on monolayer MoS₂", "family": "amorphous insulators on monolayer channels", "design": {"channel": "MoS2", "host": "Si", "guest": "Mg", "share": 0.1, "nitrogen": 0}, "what": "band alignment of amorphous Si₀.₉Mg₀.₁O₁.₉ and monolayer MoS₂, as the mean of 16 stacks", "method": "A stack is periodic, with one perfect trigonal prismatic sheet of 12 formula units between the two faces of a film of the insulator. The film was melted and quenched alone by the learned potential PET-MAD, with every mass set to 25 u, and four hydrogens on each face, which extra anions balance (two H₂O in an oxide). Restraints kept it within 21 Å, the anions apart, and each hydrogen on an anion near its face. That potential, with D3's dispersion, laid the sheet on the film and set the stack's height. Then r²SCAN+rVV10 relaxed its atoms for up to about eight steps at Γ, and r²SCAN at one other k-point lined up the sheet and the film's middle by the potentials at their atoms. The insulator's edges are medians over 6 cells of the glass alone, which PET-MAD quenched and r²SCAN relaxed. They are from PBE0 with 1/ε∞ of exact exchange, in one snapshot of PET-MAD's zero-point and 300 K vibrations. The sheet is cut from the 2H crystal, as r²SCAN+rVV10 relaxes that. Its edges are the free sheet's in HSE06, each moved as spin–orbit coupling moves r²SCAN's. The code is our DFT code, but for the crystal, the spin–orbit shifts and the glass's ε∞, which are VASP's. The optical permittivity is from r²SCAN in VASP.", "check_against_measurements": {"summary": "This method failed its check, against 20 barriers for holes by photoemission on MoS₂ and WS₂ of one or more layers. A change of insulator was 1.31 eV off (root mean square), where 0.5 was allowed and predicting no change gives 1.28. The values were 1.0 eV off, and the worst, one each of TiO₂ and ZnO, 2.5 eV. Three changes of channel on silica were 0.95 eV off, against 0.57. Six conduction edges by internal photoemission were from 0.4 eV too low to 1.4 eV too high. These figures are from before hydrogen was tethered to the anions in the melt. The channel's gap, which the barrier for electrons subtracts, is unchecked, as are the density, the permittivity and the bonds.", "properties": {}}, "caveats": ["The barriers rest on the dipoles of the film's faces, which the potential and the assumed amount of hydrogen set, and the standard errors leave that out. The potential feels no long-range field, and nothing keeps a film unpolarised. So a stack's barriers are for the film's middle, between faces whose own can differ by 2 eV. An insulator that is grown on a sheet may meet it quite differently, and its screening of the sheet's gap isn't included.", "A stack has a gap if r²SCAN gives it over 0.3 eV at its one k-point. The others are averaged in, and the mean is unsound if they are the majority.", "By our own rule, a cell is partly crystallised if its cations' strongest Bragg peak is over half a perfect crystal's. Glassy ones have 0.15 to 0.4 of it, and some lie between.", "The hybrid's gaps of these glasses can miss those of real films by about 2 eV either way. Silica's is 9.9 eV against a measured 8.9 (Afanas'ev and Stesmans, 2000).", "The quick quench leaves defects in some films, such as molecules of water, or silicon with under four anions."], "against_photoemission": "This very pair wasn't compared. In the check's SiO₂ on monolayer MoS₂, the insulator's conduction edge over the channel's valence edge is 1.41 eV above one group's measured value. In the check's SiO₂ on multilayer MoS₂, the insulator's conduction edge over the channel's valence edge is 0.97 eV above one group's measured value. This design may miss by another amount.", "percent_of_stacks_with_a_gap": 100.0, "channel_gap_ev": 2.088, "values": {"electron_barrier_ev": 2.899, "hole_barrier_ev": 3.879, "insulator_gap_ev": 8.866, "density_g_cm3": 2.335, "optical_permittivity": 2.215}, "standard_errors_of_sampling": {"electron_barrier_ev": 0.17, "hole_barrier_ev": 0.222, "insulator_gap_ev": 0.204, "density_g_cm3": 0.037, "optical_permittivity": 0.021}, "standard_deviation_between_stacks_ev": 0.627, "with_the_glass_edges_from": {"r2scan": {"electron_barrier_ev": 1.784, "hole_barrier_ev": 1.305}, "hse06": {"electron_barrier_ev": 2.017, "hole_barrier_ev": 2.165}, "dielectric_dependent_pbe0_at_rest": {"electron_barrier_ev": 3.05, "hole_barrier_ev": 3.953}}, "partly_crystallised_but_counted_with_the_rest": {"stacks": "0 of 16", "cells_of_the_glass": "0 of 6"}, "estimate_for_four_sheets": {"how": "No such stack was calculated. Four free sheets' edges are placed by the potentials at their outermost sheet's atoms, in the monolayer's line-up. They are from a 6×6 k-mesh, which can widen the gap by about 0.1 eV.", "electron_barrier_ev": 2.907, "hole_barrier_ev": 4.419, "channel_gap_ev": 1.541}, "definitions": "The barrier for holes is the channel's valence edge less the insulator's, and that for electrons is the insulator's conduction edge less the channel's. By our own rule, the glass's valence edge passes over one filled level for every 20 anions, which in oxides usually puts it 0.2 to 0.7 eV under the highest, and with nitrogen can put it further. Its conduction edge passes over up to as many empty levels that are spread over fewer than ten atoms.", "run_times": ["r²SCAN and HSE06 on the channel in our DFT code, 2 runs (3 to 12 atoms): 8 to 30 s each on 16 vCPUs (AMD EPYC, Intel Xeon).", "melt, quench and vibrations of the glass with PET-MAD, 6 runs (116 atoms): 1,085 to 1,237 s each on 4 vCPUs (Intel Xeon).", "r²SCAN relaxation of the glass in our DFT code, 6 runs (116 atoms): 180 to 485 s each on 16 vCPUs (AMD EPYC, Intel Xeon).", "levels of the glass in our DFT code, once with HSE06 and twice with dielectric-dependent PBE0, 6 runs (116 atoms): 208 to 313 s each on 16 vCPUs (AMD EPYC).", "melt and quench of the film with PET-MAD, 16 runs (140 atoms): 2,086 to 3,187 s each on 4 vCPUs (AMD EPYC).", "relaxation of the sheet on the film with PET-MAD and D3, 16 runs (176 atoms): 376 to 740 s each on 4 vCPUs (AMD EPYC).", "r²SCAN+rVV10 relaxation of the stack in our DFT code, 16 runs (176 atoms): 54 to 127 s each on 16 vCPUs (AMD EPYC, Intel Xeon)."]}